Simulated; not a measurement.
{"material": "amorphous SiO₂/largely crystalline HfO₂ with an oxide layer of 50% Dy and 50% Ra", "family": "dipole layers between amorphous silica and largely crystalline hafnia", "design": {"dopant": "Dy", "codopant": "Ra", "share": 50}, "added_cations_1e14_per_cm2": {"Dy": 3.63, "Ra": 3.63}, "method": "Learned potentials made this structure. NEP89 quenched the two films, and PET-MAD relaxed them, and then, with every mass set to 25 u, melted the middle of the stack at 5000 K, held it at 3200 K for 4.5 ps, cooled it to 1400 K in 9 ps and then to 100 K, and relaxed it. r²SCAN in our DFT code at 500 eV (PAW, Γ point, dipole correction) then relaxed it for up to 12 steps, towards 0.12 eV/Å. Atoms tagged 0 stayed where the potentials put them, and those tagged 2 moved as one body. The undoped stacks' and crystalline oxides' values were calculated beforehand in our DFT code, with the same PAW files. A threshold shift is the vacuum step of a blank, which is the same stack with a layer of HfO₂, less this stack's. The learned potential is poor for open 4f shells, so it melted Y in place of Dy, and only the DFT relaxation tells the two apart. There Dy is trivalent, with its 4f electrons held in the core, so their levels are left out of the gap.", "check_against_measurements": "This method missed its check: for six elements, differences between mean shifts were 0.32 V off, where 0.25 was allowed and predicting no change gives 0.44. That supports a large change's direction, and not its size. The other quantities are unchecked. Measured with Dy alone, in other stacks: about −0.25 V from a 1 nm cap, of which an unknown share reached the interface (Van Elshocht et al., Journal of Vacuum Science and Technology B 27, 209, 2009). No measured shift was compared for Ra.", "limits": "There is no silicon channel, gate metal or fixed charge, and the layer was put at the interface by hand. The potentials have no explicit long-range electrostatics. PET-MAD's energies favour large dipoles more than r²SCAN's do, so it probably exaggerates differences between layers. The slab's free faces can set its gap. The melt's height is fixed by an assumed volume for each oxide, which the added thickness mostly repeats.", "note": "This is one small glass. Its step scatters from glass to glass by 0.6 to 1.2 V, depending on the layer, so only the mean of many is a prediction. A state's shares are as our DFT code divides it among the atoms, and another division would give other shares.", "caution": "Some of these results are doubtful; see the notes after them.", "zero_of_the_shifts": "The blank only adds HfO₂ to HfO₂, which should shift nothing, yet its vacuum step lies 0.26 ± 0.05 V from that of the stack with no layer, for an unknown cause. So the zero of these shifts is unsure by about that much, and those from the blank were mostly more negative than the measured ones.", "threshold_shift_of_all_cells_V": {"mean": -0.805, "standard_error": 0.084, "cells": 126, "mean_from_the_stack_with_no_layer": -0.534}, "r2SCAN": {"vacuum_step_hafnia_less_silica_eV": -1.057, "slab_gap_eV": 3.609, "highest_filled_state_shares": {"O": 0.91, "Si": 0.0, "Hf": 0.01, "Ra": 0.04, "Dy": 0.04}, "lowest_empty_state_shares": {"O": 0.43, "Si": 0.0, "Hf": 0.55, "Ra": 0.01, "Dy": 0.01}, "threshold_shift_V": -0.942, "largest_force_left_eV_per_angstrom": 0.074, "dopants": {"Dy": {"effective_coordination_number": 5.45, "oxygen_bond_angstrom": 2.254, "share_of_its_oxygens_on_Si": 0.19, "share_of_its_oxygens_on_Hf": 0.75}, "Ra": {"effective_coordination_number": 5.22, "oxygen_bond_angstrom": 2.711, "share_of_its_oxygens_on_Si": 0.39, "share_of_its_oxygens_on_Hf": 0.56}}, "Si_O_Si_bridges": 45, "oxygens_on_one_Si": 6, "O_O_bonds": 0}, "HSE06_on_that_structure": {"vacuum_step_hafnia_less_silica_eV": -1.182, "slab_gap_eV": 4.59}, "structure_from_the_learned_potentials": {"cell_angstrom": [10.5, 10.5, 30.0], "elements": "O O O O Si O O Si O O O Si O O Si O O Si O O O O O O O O O O Si O Si O Si O O Si O Si O O O O Si O Si O O Si O O Si Si Si O O Si O O O O O Si Si O Si Si O Si Si Si O O O O O O O O O O O Hf Hf O Hf Hf O O O O O O O O O O O O O Hf O Hf O Hf O O O Hf O O O O Hf O O O O O Hf O Hf O Hf Hf Hf Hf Hf Hf Hf Hf O O O Hf Hf O O Hf O O O Hf O Hf Ra O Ra O Ra Dy O O Dy Dy O O Ra Dy O O O O", "tags": "101111010100111100110011010010011000100010010101010101110000000101001001112111112221212111222121222222121211122211112212112111112122122222221112111111111111111111", "positions_angstrom": [[2.727, 3.12, 11.606], [8.316, 8.392, 5.646], [5.192, 3.851, 11.976], [1.607, 9.071, 13.957], [1.47, 2.122, 11.638], [0.184, 2.904, 12.36], [6.318, 6.711, 5.467], [4.194, 3.594, 10.789], [1.421, 1.264, 5.721], [6.287, 0.654, 10.697], [6.534, 1.057, 6.146], [5.37, 5.598, 6.159], [3.966, 10.029, 10.345], [4.052, 4.934, 9.795], [8.717, 8.939, 11.715], [1.696, 0.65, 12.367], [9.181, 1.003, 5.787], [1.27, 0.757, 9.018], [8.49, 7.432, 12.321], [7.808, 10.007, 12.514], [0.269, 9.429, 5.922], [5.67, 9.144, 5.954], [0.292, 6.117, 12.711], [3.313, 7.547, 9.273], [2.613, 5.385, 7.762], [8.748, 4.648, 12.379], [7.86, 4.992, 8.323], [8.038, 2.604, 7.504], [2.257, 8.079, 15.083], [3.978, 0.631, 5.922], [2.709, 4.539, 6.378], [9.387, 6.136, 10.299], [2.828, 8.894, 10.08], [3.137, 3.019, 6.675], [5.168, 0.045, 8.219], [8.206, 8.943, 8.546], [1.493, 9.721, 9.563], [0.126, 0.5, 6.305], [1.202, 4.577, 5.786], [2.591, 0.856, 8.091], [0.975, 1.83, 10.141], [9.595, 8.329, 7.968], [6.825, 8.054, 6.228], [4.598, 3.428, 15.703], [2.78, 1.459, 6.59], [4.427, 2.221, 9.844], [8.992, 4.563, 5.984], [9.427, 6.145, 11.928], [10.44, 6.802, 5.993], [6.109, 1.282, 13.426], [10.389, 5.257, 6.466], [1.319, 9.5, 12.42], [3.793, 6.082, 8.603], [10.274, 9.347, 11.985], [9.341, 3.577, 10.065], [6.984, 0.897, 12.156], [3.939, 5.173, 5.49], [8.042, 10.459, 7.981], [7.034, 8.044, 7.857], [0.086, 0.824, 7.917], [4.993, 6.322, 7.56], [9.786, 8.22, 6.352], [7.77, 4.099, 6.974], [8.299, 8.949, 10.154], [9.235, 4.966, 9.193], [4.963, 0.669, 9.733], [6.305, 4.276, 6.315], [5.329, 0.082, 6.596], [9.203, 3.238, 11.629], [7.97, 1.132, 6.869], [10.423, 5.112, 8.101], [2.322, 8.538, 11.593], [4.37, 0.154, 20.954], [9.775, 3.637, 20.927], [5.708, 7.1, 24.479], [0.22, 8.711, 19.492], [9.58, 0.098, 20.919], [4.036, 3.689, 20.87], [1.704, 0.578, 20.364], [5.723, 8.938, 18.322], [8.471, 1.849, 22.716], [1.751, 8.846, 24.105], [4.337, 0.097, 23.006], [5.753, 5.249, 19.372], [9.584, 3.599, 23.006], [3.795, 5.523, 19.93], [5.749, 5.344, 22.523], [1.643, 6.561, 15.153], [0.055, 2.222, 18.004], [7.006, 7.476, 20.318], [8.15, 7.095, 24.531], [2.898, 0.096, 24.529], [3.222, 5.347, 22.717], [5.482, 1.928, 19.32], [0.457, 7.099, 24.477], [3.128, 1.899, 18.141], [5.708, 3.596, 24.48], [0.5, 8.845, 22.52], [2.898, 3.596, 24.533], [1.75, 5.346, 24.105], [8.149, 0.096, 24.529], [7.003, 8.846, 24.106], [4.163, 6.944, 17.812], [1.751, 1.844, 24.105], [1.882, 3.835, 15.8], [0.499, 5.347, 22.519], [9.456, 6.724, 20.81], [8.678, 8.776, 20.109], [4.417, 7.204, 20.92], [3.221, 1.848, 22.716], [8.473, 8.846, 22.716], [8.47, 5.348, 22.715], [7.436, 5.402, 20.638], [4.751, 10.382, 16.327], [3.366, 4.605, 18.13], [1.925, 8.86, 16.493], [8.149, 3.598, 24.532], [5.749, 1.838, 22.523], [1.765, 9.09, 20.528], [0.498, 1.838, 22.521], [3.416, 1.858, 20.108], [8.354, 8.466, 18.165], [7.001, 1.845, 24.107], [5.351, 8.944, 20.302], [1.782, 3.325, 17.752], [0.418, 5.235, 20.345], [10.449, 1.829, 20.146], [6.96, 1.712, 20.587], [4.336, 3.598, 23.009], [3.879, 8.897, 17.304], [2.898, 7.096, 24.53], [5.749, 8.844, 22.522], [1.963, 6.464, 20.216], [9.587, 0.098, 23.004], [7.001, 5.346, 24.107], [3.221, 8.847, 22.716], [0.458, 3.598, 24.475], [4.336, 7.098, 23.006], [5.708, 0.098, 24.478], [0.457, 0.097, 24.477], [8.485, 1.999, 19.314], [8.993, 3.626, 17.667], [7.122, 3.588, 21.121], [9.587, 7.097, 23.004], [3.712, 1.348, 14.567], [9.453, 4.53, 15.908], [6.642, 4.029, 14.141], [3.854, 7.842, 15.232], [10.488, 7.256, 17.329], [5.441, 3.477, 17.698], [8.17, 2.068, 11.966], [8.218, 5.167, 18.753], [6.489, 6.829, 17.982], [0.48, 4.75, 14.432], [7.087, 10.114, 20.378], [7.379, 2.79, 16.884], [7.229, 0.116, 16.793], [3.774, 5.589, 16.088], [3.259, 9.071, 19.252], [0.362, 4.855, 18.362], [5.989, 5.534, 16.369], [1.637, 3.214, 19.983]]}, "structure_after_r2SCAN": {"cell_angstrom": [10.5, 10.5, 30.0], "elements": "O O O O Si O O Si O O O Si O O Si O O Si O O O O O O O O O O Si O Si O Si O O Si O Si O O O O Si O Si O O Si O O Si Si Si O O Si O O O O O Si Si O Si Si O Si Si Si O O O O O O O O O O O Hf Hf O Hf Hf O O O O O O O O O O O O O Hf O Hf O Hf O O O Hf O O O O Hf O O O O O Hf O Hf O Hf Hf Hf Hf Hf Hf Hf Hf O O O Hf Hf O O Hf O O O Hf O Hf Ra O Ra O Ra Dy O O Dy Dy O O Ra Dy O O O O", "tags": "101111010100111100110011010010011000100010010101010101110000000101001001112111112221212111222121222222121211122211112212112111112122122222221112111111111111111111", "positions_angstrom": [[2.726, 3.146, 11.546], [8.316, 8.392, 5.646], [5.253, 3.769, 11.855], [1.355, 9.147, 13.874], [1.461, 2.164, 11.577], [0.192, 2.94, 12.317], [6.318, 6.711, 5.467], [4.198, 3.571, 10.724], [1.421, 1.264, 5.721], [6.252, 0.733, 10.728], [6.534, 1.057, 6.146], [5.37, 5.598, 6.159], [3.978, 10.022, 10.329], [4.059, 4.936, 9.767], [8.69, 9.003, 11.678], [1.691, 0.695, 12.281], [9.181, 1.003, 5.787], [1.27, 0.757, 9.018], [8.55, 7.499, 12.316], [7.795, 10.065, 12.479], [0.269, 9.429, 5.922], [5.67, 9.144, 5.954], [0.388, 6.206, 12.494], [3.312, 7.546, 9.267], [2.613, 5.385, 7.762], [8.822, 4.729, 12.363], [7.86, 4.992, 8.323], [8.038, 2.604, 7.504], [2.022, 8.159, 14.983], [3.978, 0.631, 5.922], [2.709, 4.539, 6.378], [9.315, 6.191, 10.228], [2.832, 8.896, 10.077], [3.137, 3.019, 6.675], [5.168, 0.045, 8.219], [8.206, 8.943, 8.546], [1.502, 9.726, 9.544], [0.126, 0.5, 6.305], [1.202, 4.577, 5.786], [2.591, 0.856, 8.091], [0.964, 1.876, 10.084], [9.595, 8.329, 7.968], [6.825, 8.054, 6.228], [4.498, 3.707, 15.561], [2.78, 1.459, 6.59], [4.373, 2.21, 9.756], [8.992, 4.563, 5.984], [9.467, 6.225, 11.842], [10.44, 6.802, 5.993], [6.146, 1.34, 13.484], [10.389, 5.257, 6.466], [1.255, 9.566, 12.328], [3.793, 6.082, 8.603], [10.241, 9.474, 11.785], [9.346, 3.597, 10.062], [6.972, 0.971, 12.19], [3.939, 5.173, 5.49], [8.042, 10.459, 7.981], [7.034, 8.044, 7.857], [0.086, 0.824, 7.917], [4.993, 6.322, 7.56], [9.786, 8.22, 6.352], [7.77, 4.099, 6.974], [8.207, 8.949, 10.139], [9.235, 4.966, 9.193], [4.96, 0.68, 9.73], [6.305, 4.276, 6.315], [5.329, 0.082, 6.596], [9.2, 3.291, 11.632], [7.97, 1.132, 6.869], [10.423, 5.112, 8.101], [2.302, 8.576, 11.583], [4.185, 0.424, 20.683], [9.526, 3.894, 20.642], [5.481, 7.334, 24.196], [-0.038, 8.905, 19.151], [9.384, 0.304, 20.64], [3.808, 3.936, 20.579], [1.471, 0.805, 20.118], [5.451, 9.139, 18.087], [8.244, 2.082, 22.433], [1.524, 9.079, 23.822], [4.11, 0.331, 22.723], [5.582, 5.495, 19.136], [9.357, 3.833, 22.723], [3.607, 5.814, 19.587], [5.522, 5.577, 22.24], [1.45, 6.626, 15.028], [-0.142, 2.418, 17.774], [6.797, 7.694, 20.093], [7.923, 7.329, 24.248], [2.671, 0.33, 24.246], [2.995, 5.581, 22.434], [5.274, 2.167, 19.009], [0.23, 7.332, 24.194], [2.829, 2.021, 17.914], [5.481, 3.83, 24.198], [0.273, 9.079, 22.237], [2.672, 3.83, 24.25], [1.523, 5.58, 23.822], [7.922, 0.33, 24.246], [6.776, 9.079, 23.823], [3.946, 7.085, 17.71], [1.524, 2.078, 23.822], [1.756, 3.809, 15.51], [0.272, 5.581, 22.236], [9.252, 6.934, 20.522], [8.445, 8.995, 19.818], [4.211, 7.444, 20.655], [2.994, 2.082, 22.434], [8.246, 9.08, 22.433], [8.243, 5.581, 22.432], [7.276, 5.611, 20.364], [4.381, 10.555, 16.147], [3.18, 4.739, 17.871], [1.634, 8.904, 16.385], [7.922, 3.832, 24.25], [5.522, 2.072, 22.24], [1.449, 9.314, 20.242], [0.271, 2.071, 22.238], [3.19, 2.093, 19.844], [8.058, 8.702, 17.911], [6.774, 2.078, 23.824], [5.121, 9.186, 20.052], [1.594, 3.49, 17.484], [0.251, 5.438, 20.052], [10.232, 2.054, 19.89], [6.714, 1.94, 20.307], [4.109, 3.832, 22.726], [3.595, 9.078, 17.127], [2.672, 7.33, 24.248], [5.522, 9.078, 22.24], [1.759, 6.693, 19.954], [9.36, 0.331, 22.721], [6.774, 5.58, 23.824], [2.994, 9.08, 22.433], [0.231, 3.832, 24.192], [4.109, 7.332, 22.723], [5.482, 0.331, 24.196], [0.23, 0.331, 24.194], [8.257, 2.235, 19.066], [8.835, 3.824, 17.427], [6.89, 3.811, 20.877], [9.36, 7.331, 22.721], [3.568, 1.647, 14.41], [9.304, 4.681, 15.641], [6.644, 4.188, 14.087], [3.621, 7.98, 15.102], [10.048, 7.381, 16.963], [5.388, 3.798, 17.498], [8.165, 2.139, 11.979], [8.015, 5.383, 18.454], [6.303, 7.112, 17.772], [0.393, 4.83, 14.24], [6.87, 10.348, 20.106], [7.232, 3.033, 16.605], [6.886, 0.376, 16.608], [3.633, 5.762, 15.893], [3.016, 9.305, 19.066], [0.177, 5.058, 18.07], [5.839, 5.851, 16.143], [1.396, 3.44, 19.744]]}, "notes_on_the_results": {"known_limit": "Where our DFT code holds a lanthanide's 4f shell in the core, it uses pslibrary's PAW files with an added f projector. That projector was set by agreement with VASP, so a repeat in VASP isn't wholly independent. "}, "run_times": ["melt and quench of 2 cells with the learned potential PET-MAD, 64 runs (162 atoms): 3,016 to 5,166 s each on 4 vCPUs (AMD EPYC, Intel Xeon).", "r²SCAN relaxation in our DFT code, 126 runs (162 atoms): 286 to 3,027 s each on 16 vCPUs (AMD EPYC, Intel Xeon).", "HSE06 single point in our DFT code, 4 runs (162 atoms): 567 to 840 s each on 16 vCPUs (AMD EPYC)."]}